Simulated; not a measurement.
{"material": "amorphous Zn₅₄Ge₂₀Sn₁₈In₈ oxide", "family": "amorphous oxide semiconductors", "design": {"base": "Zn", "second": "In", "second_percent": 8, "third": "Sn", "third_percent": 18, "fourth": "Ge", "fourth_percent": 20}, "nominal_atomic_percent": {"Ge": 8.26, "In": 3.31, "O": 58.68, "Sn": 7.44, "Zn": 22.31}, "method": "The learned potential PET-MAD-S 1.6 cooled 6 melts of about 99 atoms (starting temperature 3000 to 3800 K) at 66 to 84 K/ps, with its pressure corrected to DFT's, to 45% of their starting temperature, and then to 300 K in a few ps. r²SCAN+rVV10 then relaxed each glass's atoms and volume at 0 K. Springs kept the hot anions from pairing. So fast a quench leaves more disorder than a real glass has, and the composition may really crystallise or unmix. VASP then calculated the cells in r²SCAN+rVV10 at one k-point, without spin. A cell counts as relaxed if no force is over 0.15 eV/Å. A learned potential proposes how the ions follow a strain or a field, and directions in which it slides are pinned. That can leave one cell's modulus a fifth too high. The moduli are Voigt's averages, an upper bound. Neighbours are counted within 1.32 times the cation's usual distance to its three nearest anions, and their means are over the cations. The mean bond length averages each kind of bond's median. The formation energy is from the elements' crystals and molecules, whose runs had their own cutoff and k-meshes, with no correction. The electrons' responses are plain r²SCAN's. ε∞ is from our DFT code, by perturbation theory on a 3×3×3 mesh, with the cells as VASP had relaxed them. The ions' part of κ is VASP's, with Born charges from a finite field at one k-point. The spectrum is VASP's, of independent electrons on a 3×3×3 mesh, with the empty bands raised by HSE06's shift. Tauc's line is fitted where α is 30,000 to 200,000 per cm, and no gap is given where it ends well below the cells' lowest transitions. The index is at 633 nm, from our DFT code's ε∞, with that spectrum's dispersion.", "check_against_measurements": {"summary": "Against measurements on dense films and bulk glasses of oxides and oxynitrides, this method's mean error, and its root-mean-square error in a change, were: density 1% low and 5% (45 cases); Young's modulus 18% low and 21% (29 cases); index 1% high and 3% (34 cases); dielectric constant κ 3% low and 37% (76 cases); Tauc gap 13% low and 23% (31 cases, and 1 with no value). Over amorphous materials of all sorts, they were 1% high and 2% for 50 bond lengths, and 1% high and 13% for 53 coordination numbers. No formation energy or thermal conductivity was compared. Those cases had ε∞ from VASP's finite field at one k-point, so the index and κ with our DFT code's ε∞ haven't been compared with measurements.", "properties": {"density": {"bar": "met", "least_change_taken_as_resolved": "12%"}, "Young's modulus": {"bar": "missed, with an error in a change of 21% (23% among films), against a bar of 11% and 64% for predicting no change", "least_change_taken_as_resolved": "26%"}, "refractive index": {"bar": "missed, with an error in a change of 4.1% among films, against a bar of 3.5% and 19% for predicting no change", "least_change_taken_as_resolved": "7%"}, "dielectric constant κ": {"bar": "missed, with an error in a change of 37% (45% among films), against a bar of 15% and 90% for predicting no change", "least_change_taken_as_resolved": "57%"}, "mean bond length": {"bar": "missed, with an error in a change of 2.7% among films, against a bar of 2% and 22% for predicting no change", "least_change_taken_as_resolved": "4%"}, "mean coordination number": {"bar": "missed, with an error in a change of 13% (15% among films), against a bar of 10% and 69% for predicting no change", "least_change_taken_as_resolved": "17%"}}}, "density_g_per_cm3": {"mean": 5.723, "standard_error": 0.036, "cells": 6}, "youngs_modulus_gpa": {"mean": 97.033, "standard_error": 3.297, "cells": 6}, "refractive_index": {"mean": 2.036, "standard_error": 0.004, "cells": 4}, "static_dielectric_constant": {"mean": 13.367, "standard_error": 0.826, "cells": 4}, "mean_coordination": {"mean": 4.797, "standard_error": 0.034, "cells": 6}, "mean_bond_length_angstrom": {"mean": 1.99, "standard_error": 0.003, "cells": 6}, "formation_energy_ev_per_atom": {"mean": -1.684, "standard_error": 0.005, "cells": 6}, "reuss_lower_bound_on_youngs_modulus_gpa": 90.178, "neighbours": {"Ge": {"O": {"number": 4.347, "median_distance_angstrom": 1.78}}, "In": {"O": {"number": 5.8, "median_distance_angstrom": 2.155}}, "O": {"Ge": {"number": 0.61, "median_distance_angstrom": 1.78}, "In": {"number": 0.332, "median_distance_angstrom": 2.155}, "Sn": {"number": 0.722, "median_distance_angstrom": 2.062}, "Zn": {"number": 1.716, "median_distance_angstrom": 2.002}}, "Sn": {"O": {"number": 5.727, "median_distance_angstrom": 2.062}}, "Zn": {"O": {"number": 4.504, "median_distance_angstrom": 2.002}}}, "notes_on_the_results": {"remarks": ["HSE06's highest filled and lowest empty levels at Γ, which may be a defect's, lie 2.56, 2.57, 2.68, 2.75 eV apart in the cells. It puts the six levels on each side of the gap 1.25 eV further apart, on average, than r²SCAN does.", "No Tauc gap is given, since the fitted line ends below the cells' lowest transitions.", "The cells' own indices are 2.034, 2.030, 2.046, 2.034, and those cells' mean density is 5.745 g/cm³."]}, "run_times": ["r²SCAN response to a field in our DFT code, 4 runs (99 to 102 atoms): 27 to 30 s each on one H100."]}